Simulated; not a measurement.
{"property": "core-level binding energies and their shifts (XPS)", "surface": "bare cubic TaN(100), distorted", "species": "Cl2 (chlorine), after a reaction on the surface. It is split into 2 × Cl (bonded to the surface's Ta). Within the adsorbate 1 Cl–Cl bond opened. Within the slab 1 Ta–N bond opened.", "structure_from": "r²SCAN+rVV10 in our DFT code relaxed it, after a search with a learned potential. That search was for the whole adsorbate and met this product on the way, so other products may lie lower, and the barrier to it wasn't calculated. In that functional it lies at -6.43 eV from the clean slab and the free adsorbate.", "series": ["Core levels of the products of the adsorption of the halogens on bare cubic TaN(100), distorted, changing the halogen", "Core levels of the products of the adsorption of chlorinating gases on bare cubic TaN(100), distorted, changing the gas"], "slab": "The slab was cut from the bulk crystal, with 3 atomic layers. The lowest is held at the bulk's places. The best arrangements from annealing with the learned potential PET-MAD-S were at most 0.01 eV lower in DFT. Here its cell has 48 Ta, 48 N and 2 Cl in all, on 1.54 nm², which makes 0.65 of the added species per nm². Real cubic TaN has vacancies. This perfect, thin slab distorts, which lifts one top N in four and lowers the energy by about 0.17 eV for each top Ta. That pattern is this cell's, not a measured one, and an adsorbate can change it. The clean face is metastable, as a rearranged form of a slab of 64 atoms lies about 0.9 eV lower in r²SCAN+rVV10.", "definition": "A binding energy is the energy that takes one electron out of that atom's core shell, with the other electrons relaxed and the nuclei held, as in the main line of an X-ray photoelectron spectrum (XPS). It counts from the Fermi level. For a shift from a gas, the clean face's work function is added. A shift is this line less the other, so that a positive one is a higher binding energy. Its initial-state part is the change in the depth of the shell's Kohn–Sham level without a hole, and its final-state part is the rest, which is negative where the hole is better screened. Satellites, multiplets and vibrations are left out.", "method": "Plane-wave PAW DFT in VASP 6.6.1, in r²SCAN, RPBE and PBEsol, all on that one structure, with a cutoff of 450 eV, real-space projectors, Gaussian smearing of 0.15 eV, a Γ-centred 3×3 mesh, and the Coulomb kernel cut off across the vacuum. The PAW files are Ta_pv, N_GW and Cl_GW. Each energy is the difference of two self-consistent total energies, with and without the hole (ΔSCF). The hole is spherical and has no spin, and the rest of the core is frozen. The runs have no spin. The electron goes to the Fermi level. Our own classical correction, for a charge and its mirror image with the calculated dipole, takes out the repulsion of the hole's periodic images. Charges are Bader's, from critic2, and count the hole's own. They're only a rough guide to a shift, since a hole makes its atom's basin swell, and the border between two atoms of one element moves easily. So a species' gain of Bader electrons overstates what the hole draws from the slab, most of all where its atom is bonded to the surface. A bond here is a distance within about 0.4 Å of the sum of two covalent radii.", "scale": "The calculation gives only differences, so each functional is made to match one measured line of each element, which no shift depends on: Cl 2p3/2 at 207.39 eV in HCl gas (as given by Beach, 1985); Ta 4f7/2 at 21.6 eV from the Fermi level in tantalum (as given by the X-Ray Data Booklet); N 1s at 405.52 eV in NH3 gas (as given by Jana and Herbert, 2023).", "known_errors": "Our lab check was on faces of metals, clean and with atoms or small molecules. r²SCAN missed 19 measured shifts of the substrate's own top atoms by 0.07 eV on average, or 20% of their mean size (RPBE by 0.06 eV and PBEsol by 0.06 eV), and by 0.1 at most, and had the right sign in 15 of the 15 of 0.2 eV or more. It missed 34 binding energies by 0.20 eV on average, or 0.05% (RPBE by 0.26 eV and PBEsol by 0.27 eV), and by 0.7 at most. In a change of those from one species or surface to another it missed by 0.29 eV, or 23% of the changes' mean size. That met our own marks. It had no case like this one, with such a species on this sort of substrate, so these values' errors may be larger. The scale of Ta is set in a metallic crystal, and carries over to other materials less well. On such scales r²SCAN's binding energies of gases were off from measurements by -0.1 to +0.1 eV for Sn, -1.2 to -0.3 eV for Ti, -1.1 to -0.3 eV for Cr, +0.3 to +0.4 eV for Fe and +0.2 to +0.9 eV for Co (at most 0.3%), and no other element was tested. A distance between such a line and another element's has that error too, and shifts between like compounds should be surer. On the molecules by which we chose the PAW files, r²SCAN's shifts differed on average from those of all-electron PySCF, whose whole core relaxes, by 0.09 eV for Cl (3%; 7 molecules; 0.03 eV in the final-state part alone), 0.19 eV for Ta (6%; 3 molecules; 0.07 eV in the final-state part alone) and 0.04 eV for N (1%; 8 molecules; 0.02 eV in the final-state part alone). In tests on Al, Cu or Ru, a line moved by 0.02 eV on average and 0.07 at most with the holes twice as far apart, at the same coverage (6 holes, in PBEsol); by 0.01 eV on average and 0.02 at most with a finer k-mesh (6 holes, in PBEsol); by 0.04 eV on average and 0.14 at most with a cutoff of 600 eV and exact projectors (6 holes, in r²SCAN). At the top of a tall species the holes' distance moved one by 0.11 eV. No thicker slab of a metal was tested. No shift of a surface species from a free molecule was checked against measurements, and such a one also has the error of the face's vacuum level. The lines are for this coverage, and include the field of the species in the other cells. In three PBEsol tests outside metals, a quarter of the coverage moved a line by 0.14 to 0.37 eV, or 14 to 27% of the species' change to the vacuum level. A line also depends on its structure: bonds 0.02 Å shorter moved one molecule's Hf 4f by 0.22 eV.", "substrate": {"about": "Its own lines are of a hole in a supercell of 128 atoms of the bulk crystal, at the slab's calculated lattice. The scales' crystals have lattices of their own, so even a pure metal's line can differ a little from the one that sets its scale.", "doubt": "Ta's levels in the clean slab's middle lie 0.8 eV higher than the bulk's, from the Fermi level in r²SCAN. So the slab is probably too thin, or too distorted, and its lines and shifts may be off by as much.", "binding_energy_eV": {"Ta 4f7/2": {"r²SCAN": 24.02, "RPBE": 23.92, "PBEsol": 23.89}, "N 1s": {"r²SCAN": 398.42, "RPBE": 398.45, "PBEsol": 398.64}}, "clean_face's_work_function_eV": {"r²SCAN": 3.28, "RPBE": 3.18, "PBEsol": 3.49}, "work_function_with_the_species_in_r²SCAN_eV": 3.99}, "lines": [{"line": "Cl 2p3/2", "atom": "Cl1", "which_is": "Cl, bonded to Ta of the surface", "atoms_like_it_with_itself": 1, "bond_lengths_ang": {"surface Ta": [2.41]}, "height_over_the_clean_face's_outermost_heavy_atom_ang": 1.8, "binding_energy_eV": {"r²SCAN": 198.49, "RPBE": 198.51, "PBEsol": 198.47}, "shifts": [{"from": "free Cl2's Cl bonded to Cl", "eV": {"r²SCAN": -6.15, "RPBE": -6.15, "PBEsol": -5.95}, "initial-state_part_in_r²SCAN_eV": -3.1, "final-state_part_in_r²SCAN_eV": -3.05}], "in_r²SCAN": {"bader_charge_without_and_with_the_hole_e": [-0.67, -0.01], "species'_gain_of_bader_electrons_with_the_hole": 0.38, "correction_for_the_hole's_images_already_included_eV": -0.03}}, {"line": "Cl 2p3/2", "atom": "Cl2", "which_is": "Cl, bonded to Ta of the surface", "atoms_like_it_with_itself": 1, "bond_lengths_ang": {"surface Ta": [2.35]}, "height_over_the_clean_face's_outermost_heavy_atom_ang": 2.1, "binding_energy_eV": {"r²SCAN": 199.09, "RPBE": 199.06, "PBEsol": 198.99}, "shifts": [{"from": "free Cl2's Cl bonded to Cl", "eV": {"r²SCAN": -5.55, "RPBE": -5.59, "PBEsol": -5.43}, "initial-state_part_in_r²SCAN_eV": -2.64, "final-state_part_in_r²SCAN_eV": -2.91}], "in_r²SCAN": {"bader_charge_without_and_with_the_hole_e": [-0.65, 0.0], "species'_gain_of_bader_electrons_with_the_hole": 0.39, "correction_for_the_hole's_images_already_included_eV": -0.03}}, {"line": "Ta 4f7/2", "atom": "Ta3", "which_is": "surface Ta bonded to 5 N, and to Cl of the species", "atoms_like_it_with_itself": 1, "bond_lengths_ang": {"N": [2.21, 2.23, 2.26, 2.31, 2.36], "species Cl": [2.41]}, "height_over_the_clean_face's_outermost_heavy_atom_ang": -0.6, "binding_energy_eV": {"r²SCAN": 23.77, "RPBE": 23.65, "PBEsol": 23.63}, "shifts": [{"from": "the substrate's own line", "eV": {"r²SCAN": -0.25, "RPBE": -0.27, "PBEsol": -0.26}, "initial-state_part_in_r²SCAN_eV": -0.31, "final-state_part_in_r²SCAN_eV": 0.06}], "in_r²SCAN": {"bader_charge_without_and_with_the_hole_e": [1.83, 1.31], "correction_for_the_hole's_images_already_included_eV": 0.0}}, {"line": "Ta 4f7/2", "atom": "Ta4", "which_is": "surface Ta bonded to 5 N, and to Cl of the species", "atoms_like_it_with_itself": 1, "bond_lengths_ang": {"N": [1.96, 2.02, 2.04, 2.72, 2.77], "species Cl": [2.35]}, "height_over_the_clean_face's_outermost_heavy_atom_ang": 0.0, "binding_energy_eV": {"r²SCAN": 24.32, "RPBE": 24.08, "PBEsol": 24.02}, "shifts": [{"from": "the substrate's own line", "eV": {"r²SCAN": 0.3, "RPBE": 0.16, "PBEsol": 0.13}, "initial-state_part_in_r²SCAN_eV": 0.09, "final-state_part_in_r²SCAN_eV": 0.21}], "in_r²SCAN": {"bader_charge_without_and_with_the_hole_e": [2.21, 1.76], "correction_for_the_hole's_images_already_included_eV": 0.0}}], "agreement_of_the_functionals": {"shifts_whose_sign_they_agree_on": 4, "shifts_whose_sign_they_disagree_on": 0, "their_mean_span": "0.14 eV, or 4% of the shifts' mean size"}, "clean_face's_top_atoms'_binding_energies_in_r²SCAN_eV": ["Ta bonded to 5 N, 0.7 Å deep: 23.85"], "structure": {"about": "In Å, with z along the outward normal. The atoms with lines are numbered, and the rest of the species and the slab's nearest atoms follow.", "cell_ang": [[12.409, 0.0, 0.0], [0.0, 12.409, 0.0], [0.0, 0.0, 18.0]], "atoms": ["Cl1 0.00 0.00 0.00", "Cl2 -3.76 -0.06 0.28", "Ta3 -0.05 -0.02 -2.40", "Ta4 -2.78 -0.03 -1.85", "N -3.29 -0.07 -3.74", "N -1.68 1.61 -2.25", "N -1.68 -1.71 -2.23", "N 1.58 1.48 -2.35", "N 1.45 -1.68 -2.40", "N -0.03 -0.12 -4.66", "N -4.86 1.62 -2.41", "N -4.86 -1.78 -2.41", "Ta -0.04 2.95 -2.56", "Ta -1.78 1.24 -4.56", "Ta 1.33 1.65 -4.54", "Ta -1.81 -1.48 -4.53", "Ta 1.52 -1.65 -4.60", "Ta 3.14 -0.20 -2.47", "Ta -3.35 3.19 -2.54", "Ta -0.27 -3.36 -2.48", "Ta -3.17 -3.34 -2.52", "Ta -4.66 1.32 -4.57", "Ta -4.60 -1.49 -4.58"]}, "run_times": ["the ground state of a slab in VASP, in PBEsol and then RPBE and then r²SCAN (98 atoms): 2,069 s on 16 vCPUs (AMD EPYC).", "a core hole of a slab in VASP, in PBEsol and then RPBE and then r²SCAN, 4 runs (98 atoms): 2,713 to 2,918 s each on 16 vCPUs (AMD EPYC)."]}